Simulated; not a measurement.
{"series": "RhCl(PF3)2* + Al* → Rh(PF3)2* + AlCl*, on the clean faces of conductors", "what_changes": "the face", "about": "These values are gathered from the members' own records, and the series may have further members that aren't given here. A pair of members is compared in the methods that have both. The methods disagree on it if two put it in opposite orders, each by more than any stated margin, and it's otherwise too close to tell if one is within that margin. Signs are counted likewise. A percentage is null where the mean size is within the margin. Agreement between methods doesn't show that they're right.", "quantities": [{"quantity": "the reaction's energy, in eV", "methods_and_checks": ["Plane-wave PAW DFT. rev-vdW-DF2 made the structures and vibrations, from starts that learned potentials proposed, and r²SCAN+rVV10, optB88-vdW and RPBE are single points on those structures. optB88-vdW is close kin to rev-vdW-DF2, so their agreement shows little, and RPBE has no dispersion, so it binds large fragments too weakly. A star marks what is adsorbed. Each fragment is alone in its cell on a clean face, where a film that grows is crowded and rough. Energies are electronic, with no zero-point energy unless they say so. Against 9 binding energies of H, O and small molecules on Ru, Rh and Ir, derived from measurements, the mean absolute error was 0.33 eV (29% of the mean size) in rev-vdW-DF2, 0.49 (43%) in r²SCAN+rVV10, 0.33 (29%) in optB88-vdW and 0.29 (25%) in RPBE. In rev-vdW-DF2, all of them were too strong. RPBE's error is mostly that of NH₃ and two alkanes, which it binds too weakly or not at all. In rev-vdW-DF2, 7 differences between them of over 0.2 eV (0.61 on average) were 25% off, and 100% had the right sign. So rev-vdW-DF2 missed our pass mark (0.2 eV and 25%, with differences under 50% off and 85% right in sign). Trends between faces are barely tested. No measured case had a halogen, a precursor or a large ligand, or was on Mo or a compound. In all 26 whole reactions that were checked against tabulated enthalpies (of metal halides, carbonyls and RuO₄), all four methods put the way from the gaseous precursor to the film too far uphill, by a mean 1.6 to 1.9 eV a molecule (47% to 57% of the mean size). Their spread doesn't show this error, and how it's shared among the steps is unknown."], "members": [{"member": "Rh(100)", "note": "RhCl(PF3)2* is 0.17 eV higher in rev-vdW-DF2 in the lowest pose found with no bond past the usual limit. Rh(PF3)2* has a ligand that touches its Rh only by another atom than the usual P, which is 3.09 Å away. Rh(PF3)2* has a ligand that touches its Rh only by another atom than the usual P, which is 3.09 Å away.", "rev-vdW-DF2": -0.43, "r²SCAN+rVV10": -0.55, "optB88-vdW": -0.41, "RPBE": -0.56}, {"member": "Rh(111)", "rev-vdW-DF2": -0.57, "r²SCAN+rVV10": -0.47, "optB88-vdW": -0.64, "RPBE": -1.29}, {"member": "Rh(211)", "note": "RhCl(PF3)2* is 0.16 eV higher in rev-vdW-DF2 in the lowest pose found with no bond past the usual limit.", "rev-vdW-DF2": -0.51, "r²SCAN+rVV10": -0.51, "optB88-vdW": -0.6, "RPBE": -0.99}, {"member": "RhAl(110)", "rev-vdW-DF2": -1.63, "r²SCAN+rVV10": -1.73, "optB88-vdW": -1.67, "RPBE": -2.01}], "agreement": {"margin": 0.05, "all methods but RPBE": {"on_each_member's_sign": {"agree": 4, "disagree": 0}, "on_each_pair's_order": {"agree": 3, "disagree": 1, "too_close_to_tell": 2}}, "all methods": {"on_each_member's_sign": {"agree": 4, "disagree": 0}, "on_each_pair's_order": {"agree": 3, "disagree": 1, "too_close_to_tell": 2}}, "r²SCAN+rVV10 against rev-vdW-DF2": {"on_each_member's_sign": {"agree": 4, "disagree": 0}, "on_each_pair's_order": {"agree": 3, "disagree": 1, "too_close_to_tell": 2}, "mean_difference": -0.03, "mean_absolute_difference_as_percent_of_the_mean_size": 10.2, "mean_absolute_difference_in_changes_between_members_as_percent_of_their_mean_size": 20.8}, "optB88-vdW against rev-vdW-DF2": {"on_each_member's_sign": {"agree": 4, "disagree": 0}, "on_each_pair's_order": {"agree": 5, "disagree": 0, "too_close_to_tell": 1}, "mean_difference": -0.045, "mean_absolute_difference_as_percent_of_the_mean_size": 7.0, "mean_absolute_difference_in_changes_between_members_as_percent_of_their_mean_size": 9.8}, "RPBE against rev-vdW-DF2": {"on_each_member's_sign": {"agree": 4, "disagree": 0}, "on_each_pair's_order": {"agree": 6, "disagree": 0}, "mean_difference": -0.427, "mean_absolute_difference_as_percent_of_the_mean_size": 54.5, "mean_absolute_difference_in_changes_between_members_as_percent_of_their_mean_size": 51.1}}}, {"quantity": "the barrier, as the rise from the reactants to the highest of them, the top and the products, in eV", "methods_and_checks": ["Plane-wave PAW DFT. rev-vdW-DF2 made the structures and vibrations, from starts that learned potentials proposed, and r²SCAN+rVV10, optB88-vdW and RPBE are single points on those structures. optB88-vdW is close kin to rev-vdW-DF2, so their agreement shows little, and RPBE has no dispersion, so it binds large fragments too weakly. A star marks what is adsorbed. Each fragment is alone in its cell on a clean face, where a film that grows is crowded and rough. Energies are electronic, with no zero-point energy unless they say so. Against 15 barriers of small molecules on Ru, Rh, Ir and NiAl, derived from measurements (three are those of functionals that match molecular beams, one of them RPBE), the mean absolute error was 0.41 eV (46% of the mean size) in rev-vdW-DF2, 0.50 (55%) in r²SCAN+rVV10, 0.35 (39%) in optB88-vdW and 0.16 (18%) in RPBE. On average rev-vdW-DF2 put the 7 from the gas 0.56 eV (77%) too low, the 5 splittings on the surface 0.29 eV (31%) too low and the 3 recombinations 0.28 eV (22%) too high. In rev-vdW-DF2, 29 differences between them of over 0.2 eV (0.87 on average) were 58% off, and 86% had the right sign. So rev-vdW-DF2 missed our pass mark (0.2 eV and 25%, with differences under 50% off and 85% right in sign). RPBE met it. Trends between faces are barely tested. No measured case had a halogen, a precursor or a large ligand, or was on Mo or a silicide. In all 26 whole reactions that were checked against tabulated enthalpies (of metal halides, carbonyls and RuO₄), all four methods put the way from the gaseous precursor to the film too far uphill, by a mean 1.6 to 1.9 eV a molecule (47% to 57% of the mean size). Their spread doesn't show this error, and how it's shared among the steps is unknown."], "members": [{"member": "Rh(100)", "note": "RhCl(PF3)2* is 0.17 eV higher in rev-vdW-DF2 in the lowest pose found with no bond past the usual limit. Rh(PF3)2* has a ligand that touches its Rh only by another atom than the usual P, which is 3.09 Å away. Rh(PF3)2* has a ligand that touches its Rh only by another atom than the usual P, which is 3.09 Å away. ", "rev-vdW-DF2": 0.44, "r²SCAN+rVV10": 0.63, "optB88-vdW": 0.42, "RPBE": 0.27}, {"member": "Rh(111)", "note": "The minimum just after the top lies 0.49 eV below the products apart, so the way back from there is that much higher.", "rev-vdW-DF2": 0.05, "r²SCAN+rVV10": 0.27, "optB88-vdW": 0.0, "RPBE": 0.0}, {"member": "Rh(211)", "note": "The Rh–Cl distance is already 2.94 Å in the minimum before this saddle, as such a bond is stretched in the reactant too. Further bonds part past its top. RhCl(PF3)2* is 0.16 eV higher in rev-vdW-DF2 in the lowest pose found with no bond past the usual limit. ", "r²SCAN+rVV10": 0.79, "optB88-vdW": 0.7, "RPBE": 0.73}, {"member": "RhAl(110)", "rev-vdW-DF2": 0.16, "r²SCAN+rVV10": 0.24, "optB88-vdW": 0.15, "RPBE": 0.24}]}]}